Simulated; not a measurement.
{"formula": "Sr3Ga3SbSi2O14", "space_group": "P321", "property": "surface energy and band edges", "of": {"face": "(1 1 -2 0)", "terminations": ["2 Sr, with 2 O at 0.30 Å beneath it as cut", "Ga, with 2 O at 0.61 Å beneath it as cut"]}, "method": {"name": "r²SCAN on a slab, with HSE06 for the band edges that are marked so", "program": "dft", "known_error": "We haven't tested such a face's values against measurement."}, "notes": ["The surface stress is rough: in our test on one face of a metal, it went from 0.8 to 1.9 N/m with the mesh and the thickness.", "The cut breaks 10.9 Sr–O (2.52 to 2.92 Å) and 5.5 Ga–O (1.83 to 1.86 Å) bonds per nm², for the two new faces together.", "The slab's two sides differ, so its energy and stress are their means, and any pair of numbers is in the order of the terminations.", "The slab is bare and stoichiometric. A learned potential (PET-OMat) chose its cut and starting positions, from which r²SCAN relaxed it, with its middle held. A reconstruction may have been missed.", "The values leave out spin–orbit coupling.", "The remaining notes are on the crystal's structure and ground state.", "The gap in r²SCAN is typically 20 to 30% too narrow, by our tests."], "caution": "Some of these results are doubtful; see the notes after them.", "values": {"mean_surface_energy_J_per_m2": 1.57, "ionisation_energy_eV": null, "electron_affinity_eV": null, "mean_tensile_surface_stress_averaged_over_directions_N_per_m": -0.1, "outer_atoms_move_out_from_slab_middle_A": [{"Sr": -0.32}, {"Ga": -0.07}]}, "structure": {"cell": {"a": 8.286, "c": 5.091}, "sites": [["Sr", "3e", 0.4324, 0, 0], ["Ga", "3f", 0.7493, 0, 0.5], ["Sb", "1a", 0, 0, 0], ["Si", "2d", "1/3", "2/3", 0.4674], ["O", "2d", "1/3", "2/3", 0.7812], ["O", "6g", 0.094, 0.2223, 0.7711], ["O", "6g", 0.1681, 0.6952, 0.3348]], "relaxed_in": "r²SCAN", "starting_structure": "a calculated one from the Materials Cloud three-dimensional crystals database, as copied in the data set Massive Atomic Diversity", "slab": {"atoms": 115, "thickness_A": 20.7, "surface_cell": {"a": 5.09, "b": 14.35, "gamma": 90.0}}}, "ground_state": {"method": "r²SCAN", "program": "dft", "energy_above_hull_meV_per_atom": 0, "magnetic_order": "none"}, "notes_on_the_results": {"notes": ["Once relaxed, the slab seems to have an electric field inside, which tilts its levels from one face to the other. So its levels are unreliable, and aren't given as values.", "The slab has no gap, because its faces have states of their own or charge passes between them. Moments or a larger reconstruction could open a gap and lower the energy."]}, "run_times": {"this_property": ["The learned potential PET-OMat, first guess at the structure, which DFT may not use (23 atoms): 8 s on 4 vCPUs (AMD EPYC).", "The learned potential PET-OMat, screening and relaxations of candidate slabs, 5 runs (at most 128 atoms): from 1.9 min (1 face) to 9.5 min (13 faces) on 16 vCPUs, summing to 20 min.", "r²SCAN relaxation in a fixed cell, 5 runs (cell with vacuum): from 44 s (46 atoms, 8 k-points, 9 steps) to 5.1 min (115 atoms, 24 k-points, 8 steps) on 16 vCPUs (AMD EPYC), summing to 9.8 min.", "r²SCAN single point, 21 runs: from 26 s (46 atoms, 12 k-points, cell with vacuum) to 10 min (138 atoms, 36 k-points, cell with vacuum) on 16 vCPUs (AMD EPYC), summing to 70 min.", "r²SCAN single point, 6 runs: from 18 s (23 atoms, 48 k-points) to 48 s (46 atoms, 6 k-points, cell with vacuum) on 4 vCPUs (AMD EPYC), summing to 3.5 min.", "r²SCAN single point with band energies (69 atoms, 12 k-points, bands at 22 k-points, cell with vacuum): 3.2 min on 16 vCPUs (AMD EPYC).", "r²SCAN single point with band energies (23 atoms, 36 k-points, bands at 1 k-point): 22 s on 4 vCPUs (AMD EPYC).", "HSE06 single point with band energies (23 atoms, 36 k-points, bands at 2 k-points): 54 s on 16 vCPUs (AMD EPYC).", "HSE06 single point (46 atoms, 6 k-points, cell with vacuum): 11 min on 16 vCPUs (AMD EPYC).", "HSE06 single point (69 atoms, 8 k-points, cell with vacuum): 59 min on 32 vCPUs (AMD EPYC).", "Together these used 62 vCPU-hours.", "These runs were for 7 cuts of its faces together."]}}